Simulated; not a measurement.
{"formula": "CaY", "space_group": "R-3m", "property": "optical response and colour of a metal", "method": {"name": "r²SCAN", "program": "dft", "known_error": "In our tests on 21 metals, its reflectance near 633 nm missed the measured one by 4 percentage points in the median, but by 19 to 28 in copper, TiN and AuAl₂, and in an earlier test by 38 in VN."}, "notes": ["The spectrum is that of independent particles, without local fields or spin–orbit coupling. The free electrons' damping isn't calculated, but taken as 0.1 eV. The transitions between bands are smeared by 0.1 eV, and their lifetimes, which would smooth peaks and dips, are left out.", "A reflectance is a flat surface's at normal incidence, and the colour is that of its mirror reflection in daylight. They and ε are means over polarisations. The film is free-standing and has that mean ε, and the sunlight is AM1.5G. The sphere is far smaller than the wavelength, and a value for a range is a mean over photon energy.", "These are the figures of the magnetic order that is given, and can change much with that order. The plasma energy and colour can be far off if the moments are false.", "The lowest plasmon is taken as the first energy at which ε₁ rises through zero with an ε₂ under 2, or under 5 if that zero is sharp. The strongest peak of energy loss can lie far higher. Over 8 eV ε₁ often grazes zero, so the plasmon can be many eV wide, and another zero could have counted. Its energy hasn't been tested against measurement.", "The remaining notes are on the crystal's structure and ground state.", "r²SCAN can give a metal moments that are too large, or that the real one lacks, and can choose the wrong order."], "caution": "The crystal's structure or ground state is in some doubt; see the notes after the results.", "structure": {"cell": {"a": 3.743, "c": 37.012}, "sites": [["Ca", "6c", 0, 0, 0.2116], ["Y", "6c", 0, 0, 0.3713]], "relaxed_in": "r²SCAN", "starting_structure": "a calculated one from the Alexandria database"}, "values": {"unscreened_plasma_energy_of_free_electrons_eV": 2.42, "least_unscreened_plasma_energy_over_polarisations_eV": 2.16, "polarisation_of_plasmon_and_onset": "across c", "lowest_plasmon_eV": 10.28, "interband_onset_eV": null, "reflectance_percent": {"450 nm": 54, "550 nm": 59, "633 nm": 63, "650 nm": 63}, "permittivity_at_633_nm": {"ε1": -8.2, "ε2": 14}, "interband_ε2": {"0.5 eV": 44, "0.75 eV": 32, "1 eV": 28, "1.25 eV": 25, "1.5 eV": 19, "2 eV": 13, "3 eV": 4.8, "5 eV": 2.9}, "plasmonic_quality_−ε1/ε2_at_633_nm": 0.6, "colour_CIELAB": {"L*": 82, "a*": 1, "b*": 5, "C*": 5}, "sunlight_absorbed_by_an_opaque_piece_percent": 41, "daylight_through_a_10_nm_film_percent": 38, "width_of_hyperbolic_range_eV": 0.0, "absorption_of_a_small_sphere_in_water_um2_per_um3": {"400 to 700 nm": 35, "700 to 1350 nm": 6.3}, "mean_interband_ε2_from_800_to_2500_nm": 28}, "ground_state": {"method": "r²SCAN", "program": "dft", "energy_above_hull_meV_per_atom": 45, "magnetic_order": "ferromagnetic", "kind_of_order_is_decided_in_this_method": false}, "notes_on_the_results": {"notes": ["The free electrons' plasma energy is 2.42 eV (2.5 across c and 2.2 along c). The plasmon is given for light polarised across c, where the crystal conducts best. That polarisation's ε₁ first rises through zero at 1.09 eV, but with an ε₂ of 22 that is too damped to count as a plasmon. The lowest zero that is sharp, or has little loss, is the plasmon at 10.28 eV.", "Up to 8 eV, the mean ε₂ of the transitions between bands has a local peak of 4.7 at 6.4 eV. For light polarised across c, the ε₂ of the transitions between bands is already over 1 at 0.3 eV, the lowest energy that is looked at, so no onset is given. A clear window, in which it stays under 1 just above the plasmon, is looked for only where the plasmon lies under 5 eV.", "At 633 nm, depending on the polarisation, it reflects 62% across c and 65% along c, a contrast of 3 points.", "Between 0.5 and 5 eV, a small sphere of it in water absorbs with its most prominent peak at 3.82 eV, where its cross-section for each volume is 109 μm² per μm³ and ε is −2.6 + 2.6i for the polarisation that absorbs most. The sphere's plasmon needs ε₁ near −3.5 and a small ε₂.", "From 0.31 eV to 1.09 eV, ε₁ is negative for one polarisation and positive for another, and that is the widest of several such stretches. But to count as hyperbolic it has to be larger in size than ε₂ in both, and no such range is 0.05 eV wide. Within that stretch it comes nearest at 0.62 eV, where ε is −10 + 36i across c and 12 + 40i along c.", "The remaining notes are on the crystal's structure and ground state.", "The magnetic order is undecided, since the lowest states are too close to rank with confidence."]}, "run_times": {"this_property": ["r²SCAN single point with independent-particle optics (4 atoms, 1,568 k-points, 83 bands, k·p interpolation between the k-points, spin-polarised): 54 s on 16 vCPUs (AMD EPYC)."]}}